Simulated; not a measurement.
{"series": "A molecule breaks one of a surface atom's bonds (the etchant: HCl; the proton's relay: none; the surface: Si(100)-(2×1), with one H on each dimer atom; the site: 1; the atom's end groups: H; the atom's bonds to the solid: 3; the atom's replaced neighbours: 3 Ge; the kind of bond: one to the solid)", "what_changes": "the bond", "about": "These values are gathered from the members' own records, and the series may have further members that aren't given here. A pair of members is compared in the methods that have both. The methods disagree on it if two put it in opposite orders, each by more than any stated margin, and it's otherwise too close to tell if one is within that margin. Signs are counted likewise. A percentage is null where the mean size is within the margin. Agreement between methods doesn't show that they're right.", "quantities": [{"quantity": "the adsorption energy, in eV", "methods_and_checks": [{"for": ["to *Ge (a back bond)"], "about": "Plane-wave PAW DFT on slabs in the DFT code, with no zero-point terms. A learned potential proposed the structures, r²SCAN+rVV10 converged them, and any other method is a single point on those. Where 17 saddles from the same search were set against experiments, mostly for small molecules on silicon and metals, r²SCAN+rVV10's energy from the gas was off by 0.38 eV on average (70% of their mean size), and too low in 16. Against seven measured activation energies of eliminations from silanes, halodisilanes and germanes in the gas, r²SCAN+rVV10 with zero-point terms was off by 0.18 eV on average (8%), and missed our mark on the changes between like reactions (0.28 eV off, or about 100% of their mean size). On those molecules ωB97M-V (7%) and CCSD(T) (5%) met our marks. The highest step of one atom's removal didn't predict the measured activation energies of eight whole etches of Si and SiO₂, and missed our mark. Three of those, all by halogens or their atoms, had a stage for which no path to a stable product was found, and the other five were off by 0.8 eV on average (about 80%). RPBE has no dispersion term, so can put a state that dispersion binds, as it does a large adsorbed molecule, far too high. The methods' agreement is therefore also counted without it."}, {"for": ["to *GeH (a dimer bond)"], "about": "Plane-wave PAW DFT on slabs in the DFT code, with no zero-point terms. A learned potential proposed the structures, r²SCAN+rVV10 converged them, and any other method is a single point on those. Where 17 saddles from the same search were set against experiments, mostly for small molecules on silicon and metals, r²SCAN+rVV10's energy from the gas was off by 0.38 eV on average (70% of their mean size), and too low in 16. Against seven measured activation energies of eliminations from silanes, halodisilanes and germanes in the gas, r²SCAN+rVV10 with zero-point terms was off by 0.18 eV on average (8%), and missed our mark on the changes between like reactions (0.28 eV off, or about 100% of their mean size). On those molecules ωB97M-V (7%) and CCSD(T) (5%) met our marks. The highest step of one atom's removal didn't predict the measured activation energies of eight whole etches of Si and SiO₂, and missed our mark. Three of those, all by halogens or their atoms, had a stage for which no path to a stable product was found, and the other five were off by 0.8 eV on average (about 80%). RPBE has no dispersion term, so can put a state that dispersion binds, as it does a large adsorbed molecule, far too high. The methods' agreement is therefore also counted without it. A value “on a cluster” is a hybrid's on the slab, corrected to the named method on a cluster that is cut from it, and so isn't independent of that hybrid's."}], "members": [{"member": "to *Ge (a back bond)", "note": "Its own record lists a doubt.", "r²SCAN+rVV10": -0.17, "HSE06-D3(BJ)": -0.22, "rev-vdW-DF2": -0.17, "RPBE": 0.14, "ωB97M-V": -0.19}, {"member": "to *GeH (a dimer bond)", "note": "Its own record lists a doubt.", "r²SCAN+rVV10": -0.13, "CCSD(T) on a cluster": -0.15, "RPBE": 0.09, "ωB97M-V": -0.15}]}, {"quantity": "the reaction energy, in eV", "methods_and_checks": [{"for": ["to *Ge (a back bond)"], "about": "Plane-wave PAW DFT on slabs in the DFT code, with no zero-point terms. A learned potential proposed the structures, r²SCAN+rVV10 converged them, and any other method is a single point on those. Where 17 saddles from the same search were set against experiments, mostly for small molecules on silicon and metals, r²SCAN+rVV10's energy from the gas was off by 0.38 eV on average (70% of their mean size), and too low in 16. Against seven measured activation energies of eliminations from silanes, halodisilanes and germanes in the gas, r²SCAN+rVV10 with zero-point terms was off by 0.18 eV on average (8%), and missed our mark on the changes between like reactions (0.28 eV off, or about 100% of their mean size). On those molecules ωB97M-V (7%) and CCSD(T) (5%) met our marks. The highest step of one atom's removal didn't predict the measured activation energies of eight whole etches of Si and SiO₂, and missed our mark. Three of those, all by halogens or their atoms, had a stage for which no path to a stable product was found, and the other five were off by 0.8 eV on average (about 80%). RPBE has no dispersion term, so can put a state that dispersion binds, as it does a large adsorbed molecule, far too high. The methods' agreement is therefore also counted without it."}, {"for": ["to *GeH (a dimer bond)"], "about": "Plane-wave PAW DFT on slabs in the DFT code, with no zero-point terms. A learned potential proposed the structures, r²SCAN+rVV10 converged them, and any other method is a single point on those. Where 17 saddles from the same search were set against experiments, mostly for small molecules on silicon and metals, r²SCAN+rVV10's energy from the gas was off by 0.38 eV on average (70% of their mean size), and too low in 16. Against seven measured activation energies of eliminations from silanes, halodisilanes and germanes in the gas, r²SCAN+rVV10 with zero-point terms was off by 0.18 eV on average (8%), and missed our mark on the changes between like reactions (0.28 eV off, or about 100% of their mean size). On those molecules ωB97M-V (7%) and CCSD(T) (5%) met our marks. The highest step of one atom's removal didn't predict the measured activation energies of eight whole etches of Si and SiO₂, and missed our mark. Three of those, all by halogens or their atoms, had a stage for which no path to a stable product was found, and the other five were off by 0.8 eV on average (about 80%). RPBE has no dispersion term, so can put a state that dispersion binds, as it does a large adsorbed molecule, far too high. The methods' agreement is therefore also counted without it. A value “on a cluster” is a hybrid's on the slab, corrected to the named method on a cluster that is cut from it, and so isn't independent of that hybrid's."}], "members": [{"member": "to *Ge (a back bond)", "note": "Its own record lists a doubt. It's to the lowest product found.", "r²SCAN+rVV10": -0.17, "HSE06-D3(BJ)": -0.14, "rev-vdW-DF2": -0.15, "RPBE": 0.27, "ωB97M-V": -0.19}, {"member": "to *GeH (a dimer bond)", "note": "Its own record lists a doubt.", "r²SCAN+rVV10": -0.83, "CCSD(T) on a cluster": -0.8, "HSE06-D3(BJ)": -0.83, "rev-vdW-DF2": -0.77, "RPBE": -0.32, "ωB97M-V": -0.89}], "agreement": {"margin": 0.03, "all methods but RPBE and CCSD(T) on a cluster": {"on_each_member's_sign": {"agree": 2, "disagree": 0}, "on_each_pair's_order": {"agree": 1, "disagree": 0}}, "all methods": {"on_each_member's_sign": {"agree": 1, "disagree": 1}, "on_each_pair's_order": {"agree": 1, "disagree": 0}}, "HSE06-D3(BJ) against r²SCAN+rVV10": {"on_each_member's_sign": {"agree": 2, "disagree": 0}, "on_each_pair's_order": {"agree": 1, "disagree": 0}, "mean_difference": 0.015, "mean_absolute_difference_as_percent_of_the_mean_size": 3.0, "mean_absolute_difference_in_changes_between_members_as_percent_of_their_mean_size": 4.5}, "rev-vdW-DF2 against r²SCAN+rVV10": {"on_each_member's_sign": {"agree": 2, "disagree": 0}, "on_each_pair's_order": {"agree": 1, "disagree": 0}, "mean_difference": 0.04, "mean_absolute_difference_as_percent_of_the_mean_size": 8.0, "mean_absolute_difference_in_changes_between_members_as_percent_of_their_mean_size": 6.1}, "ωB97M-V against r²SCAN+rVV10": {"on_each_member's_sign": {"agree": 2, "disagree": 0}, "on_each_pair's_order": {"agree": 1, "disagree": 0}, "mean_difference": -0.04, "mean_absolute_difference_as_percent_of_the_mean_size": 8.0, "mean_absolute_difference_in_changes_between_members_as_percent_of_their_mean_size": 6.1}, "RPBE against r²SCAN+rVV10": {"on_each_member's_sign": {"agree": 1, "disagree": 1}, "on_each_pair's_order": {"agree": 1, "disagree": 0}, "mean_difference": 0.475, "mean_absolute_difference_as_percent_of_the_mean_size": 95.0, "mean_absolute_difference_in_changes_between_members_as_percent_of_their_mean_size": 10.6}}}]}